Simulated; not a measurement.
{"material": "amorphous Sn₀.₆Sc₀.₄O₁.₈ on 4H-SiC", "family": "amorphous insulators on GaN and silicon carbide", "design": {"channel": "4H-SiC", "host": "Sn", "guest": "Sc", "share": 0.4, "nitrogen": 0}, "what": "one periodic stack of partly crystallised Sn₀.₆Sc₀.₄O₁.₈ and 4H-SiC(0001), with two interfaces", "formula": "Sc14Sn21C120H24O75Si120", "method": "Quenched from the melt with the learned potential PET-MAD, and partly relaxed in r²SCAN with the channel's inner planes held. The barriers use this stack's line-up, HSE06 edges for the channel, and dielectric-dependent PBE0 edges for the vibrating glass. The channel is two mirrored halves, whose backs are capped with hydrogen and face each other across a gap.", "check_against_measurements": {"summary": "Barriers for holes were compared with 18 photoemission values from three groups, mostly of simple oxides on GaN. A change of insulator within one group's values was 0.63 eV off, against 1.03 eV for predicting no change, but among the metal oxides alone it was hardly better than predicting no change. Barriers for electrons failed the same check (1.6 eV off, no better than no change), and oxynitrides, the interface's own dipole and the other properties are unchecked.", "properties": {"barrier for holes": {"bar": "missed, with an error in a change of 0.63 eV, where 0.5 was allowed and predicting no change gives 1.03", "least_change_taken_as_resolved": "0.65 eV"}}, "failed": {"barrier for electrons": "an error in a change of 1.63 eV, against a bar of 0.50 and 1.60 for predicting no change"}}, "known_limit": "Against 12 measured cases on GaN and SiC, ten of this method's conduction edges were within about 0.8 eV, as often high as low. MgO's was about 3 eV too low, and that of an oxide of Al and Ti 1.5 eV too high. So a change in the barrier for electrons between insulators was no better than predicting none.", "caveats": ["By our own rule, a cell is partly crystallised if its cations' strongest Bragg peak is over half a perfect crystal's. Glassy ones have 0.15 to 0.4 of it, and some lie between.", "The hybrid's gaps of these glasses can miss those of real films by about 2 eV either way. Silica's is 9.9 eV against a measured 8.9 (Afanas'ev and Stesmans, 2000), and MgO's barriers on GaN are 2.3 eV for holes and 0.1 for electrons, against a measured 1.2 and 2.8 (Supardan and colleagues, 2019)."], "quench_ps": 13.8, "partly_crystallised": true, "strongest_bragg_peak_of_the_cations": 0.679, "barriers_ev": {"electrons": -1.181, "holes": 2.018}, "r2scan_gap_at_one_k_point_ev": 1.588, "largest_force_left_ev_angstrom": 0.423, "structure_from_learned_potential": {"lattice_angstrom": [[9.228, 5.328, 0.0], [-9.228, 5.328, 0.0], [0.0, 0.0, 45.403]], "sites_fractional": [["Si", 0.9961, 0.4999, 0.6032], ["Si", 0.1646, 0.835, 0.6052], ["Si", 0.9974, 0.9981, 0.6039], ["Si", 0.1639, 0.3336, 0.6026], ["Si", 0.3342, 0.6667, 0.6037], ["Si", 0.3322, 0.1642, 0.6041], ["Si", 0.4965, 0.4965, 0.6036], ["Si", 0.6649, 0.8342, 0.6037], ["Si", 0.494, 0.9975, 0.6045], ["Si", 0.6652, 0.3359, 0.6044], ["Si", 0.8332, 0.6658, 0.6044], ["Si", 0.8323, 0.1647, 0.6027], ["C", 0.166, 0.6667, 0.5908], ["C", 0.3309, 0.9995, 0.5894], ["C", 0.1659, 0.1666, 0.5903], ["C", 0.332, 0.4992, 0.5894], ["C", 0.4985, 0.8333, 0.5895], ["C", 0.4978, 0.3318, 0.5897], ["C", 0.6639, 0.6653, 0.5907], ["C", 0.8315, 0.9986, 0.5891], ["C", 0.6644, 0.1663, 0.591], ["C", 0.8311, 0.4991, 0.5891], ["C", 0.9983, 0.8327, 0.5897], ["C", 0.9976, 0.3332, 0.5892], ["Si", 0.1666, 0.6671, 0.5488], ["Si", 0.3327, 0.9998, 0.5484], ["Si", 0.1667, 0.1664, 0.5485], ["Si", 0.3333, 0.5, 0.5481], ["Si", 0.4996, 0.8335, 0.5483], ["Si", 0.4996, 0.333, 0.5483], ["Si", 0.6662, 0.6664, 0.5488], ["Si", 0.8329, 0.9995, 0.5481], ["Si", 0.6659, 0.1666, 0.5488], ["Si", 0.8329, 0.4998, 0.5482], ["Si", 0.9999, 0.8332, 0.5486], ["Si", 0.9995, 0.3333, 0.5479], ["C", 0.1667, 0.5, 0.5344], ["C", 0.3333, 0.8333, 0.5344], ["C", 0.1667, 1.0, 0.5344], ["C", 0.3333, 0.3333, 0.5344], ["C", 0.5, 0.6667, 0.5344], ["C", 0.5, 0.1667, 0.5344], ["C", 0.6667, 0.5, 0.5344], ["C", 0.8333, 0.8333, 0.5344], ["C", 0.6667, 1.0, 0.5344], ["C", 0.8333, 0.3333, 0.5344], ["C", 0.0, 0.6667, 0.5344], ["C", 0.0, 0.1667, 0.5344], ["Si", 0.1667, 0.5, 0.4927], ["Si", 0.3333, 0.8333, 0.4927], ["Si", 0.1667, 1.0, 0.4927], ["Si", 0.3333, 0.3333, 0.4927], ["Si", 0.5, 0.6667, 0.4927], ["Si", 0.5, 0.1667, 0.4927], ["Si", 0.6667, 0.5, 0.4927], ["Si", 0.8333, 0.8333, 0.4927], ["Si", 0.6667, 1.0, 0.4927], ["Si", 0.8333, 0.3333, 0.4927], ["Si", 0.0, 0.6667, 0.4927], ["Si", 0.0, 0.1667, 0.4927], ["C", 0.1667, 0.6667, 0.4788], ["C", 0.3333, 0.0, 0.4788], ["C", 0.1667, 0.1667, 0.4788], ["C", 0.3333, 0.5, 0.4788], ["C", 0.5, 0.8333, 0.4788], ["C", 0.5, 0.3333, 0.4788], ["C", 0.6667, 0.6667, 0.4788], ["C", 0.8333, 0.0, 0.4788], ["C", 0.6667, 0.1667, 0.4788], ["C", 0.8333, 0.5, 0.4788], ["C", 0.0, 0.8333, 0.4788], ["C", 0.0, 0.3333, 0.4788], ["Si", 0.1667, 0.6667, 0.4372], ["Si", 0.3333, 0.0, 0.4372], ["Si", 0.1667, 0.1667, 0.4372], ["Si", 0.3333, 0.5, 0.4372], ["Si", 0.5, 0.8333, 0.4372], ["Si", 0.5, 0.3333, 0.4372], ["Si", 0.6667, 0.6667, 0.4372], ["Si", 0.8333, 0.0, 0.4372], ["Si", 0.6667, 0.1667, 0.4372], ["Si", 0.8333, 0.5, 0.4372], ["Si", 0.0, 0.8333, 0.4372], ["Si", 0.0, 0.3333, 0.4372], ["C", 1.0, 0.5, 0.4235], ["C", 0.1667, 0.8333, 0.4235], ["C", 0.0, 0.0, 0.4235], ["C", 0.1667, 0.3333, 0.4235], ["C", 0.3333, 0.6667, 0.4235], ["C", 0.3333, 0.1667, 0.4235], ["C", 0.5, 0.5, 0.4235], ["C", 0.6667, 0.8333, 0.4235], ["C", 0.5, 1.0, 0.4235], ["C", 0.6667, 0.3333, 0.4235], ["C", 0.8333, 0.6667, 0.4235], ["C", 0.8333, 0.1667, 0.4235], ["Si", 1.0, 0.5, 0.3818], ["Si", 0.1667, 0.8333, 0.3818], ["Si", 0.0, 0.0, 0.3818], ["Si", 0.1667, 0.3333, 0.3818], ["Si", 0.3333, 0.6667, 0.3818], ["Si", 0.3333, 0.1667, 0.3818], ["Si", 0.5, 0.5, 0.3818], ["Si", 0.6667, 0.8333, 0.3818], ["Si", 0.5, 1.0, 0.3818], ["Si", 0.6667, 0.3333, 0.3818], ["Si", 0.8333, 0.6667, 0.3818], ["Si", 0.8333, 0.1667, 0.3818], ["C", 0.1667, 0.6667, 0.3679], ["C", 0.3333, 0.0, 0.3679], ["C", 0.1667, 0.1667, 0.3679], ["C", 0.3333, 0.5, 0.3679], ["C", 0.5, 0.8333, 0.3679], ["C", 0.5, 0.3333, 0.3679], ["C", 0.6667, 0.6667, 0.3679], ["C", 0.8333, 0.0, 0.3679], ["C", 0.6667, 0.1667, 0.3679], ["C", 0.8333, 0.5, 0.3679], ["C", 0.0, 0.8333, 0.3679], ["C", 0.0, 0.3333, 0.3679], ["H", 0.1667, 0.6667, 0.3443], ["H", 0.3333, 0.0, 0.3443], ["H", 0.1667, 0.1667, 0.3443], ["H", 0.3333, 0.5, 0.3443], ["H", 0.5, 0.8333, 0.3443], ["H", 0.5, 0.3333, 0.3443], ["H", 0.6667, 0.6667, 0.3443], ["H", 0.8333, 0.0, 0.3443], ["H", 0.6667, 0.1667, 0.3443], ["H", 0.8333, 0.5, 0.3443], ["H", 0.0, 0.8333, 0.3443], ["H", 0.0, 0.3333, 0.3443], ["Si", 0.003, 0.5024, 0.9999], ["Si", 0.1694, 0.8367, 0.9984], ["Si", 0.0059, 0.0018, 0.9984], ["Si", 0.1669, 0.3348, 0.0002], ["Si", 0.3371, 0.6711, 0.9993], ["Si", 0.3378, 0.1709, 0.0002], ["Si", 0.5025, 0.5021, 0.9993], ["Si", 0.673, 0.8355, 0.9997], ["Si", 0.5036, 0.002, 0.9998], ["Si", 0.6687, 0.3371, 0.9994], ["Si", 0.8373, 0.671, 0.9978], ["Si", 0.834, 0.1682, 0.0007], ["C", 0.1694, 0.6707, 0.0133], ["C", 0.3356, 0.0022, 0.0131], ["C", 0.1703, 0.1692, 0.0136], ["C", 0.3349, 0.5026, 0.0132], ["C", 0.504, 0.836, 0.0139], ["C", 0.5018, 0.3355, 0.0142], ["C", 0.6696, 0.6675, 0.0136], ["C", 0.8391, 0.0026, 0.0136], ["C", 0.6669, 0.1688, 0.0141], ["C", 0.8362, 0.5032, 0.0132], ["C", 0.0039, 0.8357, 0.0134], ["C", 0.0016, 0.3358, 0.0145], ["Si", 0.167, 0.6676, 0.055], ["Si", 0.3334, 0.0002, 0.055], ["Si", 0.1671, 0.1668, 0.0552], ["Si", 0.3337, 0.5007, 0.0549], ["Si", 0.5008, 0.8337, 0.0551], ["Si", 0.5002, 0.3337, 0.0553], ["Si", 0.6674, 0.6666, 0.0549], ["Si", 0.8346, 0.0002, 0.055], ["Si", 0.6664, 0.167, 0.0553], ["Si", 0.8338, 0.5008, 0.0548], ["Si", 0.0006, 0.8335, 0.0548], ["Si", 0.0002, 0.3339, 0.0555], ["C", 0.1667, 0.5, 0.0692], ["C", 0.3333, 0.8333, 0.0692], ["C", 0.1667, 1.0, 0.0692], ["C", 0.3333, 0.3333, 0.0692], ["C", 0.5, 0.6667, 0.0692], ["C", 0.5, 0.1667, 0.0692], ["C", 0.6667, 0.5, 0.0692], ["C", 0.8333, 0.8333, 0.0692], ["C", 0.6667, 1.0, 0.0692], ["C", 0.8333, 0.3333, 0.0692], ["C", 0.0, 0.6667, 0.0692], ["C", 0.0, 0.1667, 0.0692], ["Si", 0.1667, 0.5, 0.1109], ["Si", 0.3333, 0.8333, 0.1109], ["Si", 0.1667, 1.0, 0.1109], ["Si", 0.3333, 0.3333, 0.1109], ["Si", 0.5, 0.6667, 0.1109], ["Si", 0.5, 0.1667, 0.1109], ["Si", 0.6667, 0.5, 0.1109], ["Si", 0.8333, 0.8333, 0.1109], ["Si", 0.6667, 1.0, 0.1109], ["Si", 0.8333, 0.3333, 0.1109], ["Si", 0.0, 0.6667, 0.1109], ["Si", 0.0, 0.1667, 0.1109], ["C", 0.1667, 0.6667, 0.1248], ["C", 0.3333, 0.0, 0.1248], ["C", 0.1667, 0.1667, 0.1248], ["C", 0.3333, 0.5, 0.1248], ["C", 0.5, 0.8333, 0.1248], ["C", 0.5, 0.3333, 0.1248], ["C", 0.6667, 0.6667, 0.1248], ["C", 0.8333, 0.0, 0.1248], ["C", 0.6667, 0.1667, 0.1248], ["C", 0.8333, 0.5, 0.1248], ["C", 0.0, 0.8333, 0.1248], ["C", 0.0, 0.3333, 0.1248], ["Si", 0.1667, 0.6667, 0.1664], ["Si", 0.3333, 0.0, 0.1664], ["Si", 0.1667, 0.1667, 0.1664], ["Si", 0.3333, 0.5, 0.1664], ["Si", 0.5, 0.8333, 0.1664], ["Si", 0.5, 0.3333, 0.1664], ["Si", 0.6667, 0.6667, 0.1664], ["Si", 0.8333, 0.0, 0.1664], ["Si", 0.6667, 0.1667, 0.1664], ["Si", 0.8333, 0.5, 0.1664], ["Si", 0.0, 0.8333, 0.1664], ["Si", 0.0, 0.3333, 0.1664], ["C", 1.0, 0.5, 0.1801], ["C", 0.1667, 0.8333, 0.1801], ["C", 0.0, 0.0, 0.1801], ["C", 0.1667, 0.3333, 0.1801], ["C", 0.3333, 0.6667, 0.1801], ["C", 0.3333, 0.1667, 0.1801], ["C", 0.5, 0.5, 0.1801], ["C", 0.6667, 0.8333, 0.1801], ["C", 0.5, 1.0, 0.1801], ["C", 0.6667, 0.3333, 0.1801], ["C", 0.8333, 0.6667, 0.1801], ["C", 0.8333, 0.1667, 0.1801], ["Si", 1.0, 0.5, 0.2218], ["Si", 0.1667, 0.8333, 0.2218], ["Si", 0.0, 0.0, 0.2218], ["Si", 0.1667, 0.3333, 0.2218], ["Si", 0.3333, 0.6667, 0.2218], ["Si", 0.3333, 0.1667, 0.2218], ["Si", 0.5, 0.5, 0.2218], ["Si", 0.6667, 0.8333, 0.2218], ["Si", 0.5, 1.0, 0.2218], ["Si", 0.6667, 0.3333, 0.2218], ["Si", 0.8333, 0.6667, 0.2218], ["Si", 0.8333, 0.1667, 0.2218], ["C", 0.1667, 0.6667, 0.2357], ["C", 0.3333, 0.0, 0.2357], ["C", 0.1667, 0.1667, 0.2357], ["C", 0.3333, 0.5, 0.2357], ["C", 0.5, 0.8333, 0.2357], ["C", 0.5, 0.3333, 0.2357], ["C", 0.6667, 0.6667, 0.2357], ["C", 0.8333, 0.0, 0.2357], ["C", 0.6667, 0.1667, 0.2357], ["C", 0.8333, 0.5, 0.2357], ["C", 0.0, 0.8333, 0.2357], ["C", 0.0, 0.3333, 0.2357], ["H", 0.1667, 0.6667, 0.2593], ["H", 0.3333, 0.0, 0.2593], ["H", 0.1667, 0.1667, 0.2593], ["H", 0.3333, 0.5, 0.2593], ["H", 0.5, 0.8333, 0.2593], ["H", 0.5, 0.3333, 0.2593], ["H", 0.6667, 0.6667, 0.2593], ["H", 0.8333, 0.0, 0.2593], ["H", 0.6667, 0.1667, 0.2593], ["H", 0.8333, 0.5, 0.2593], ["H", 0.0, 0.8333, 0.2593], ["H", 0.0, 0.3333, 0.2593], ["O", 0.3295, 0.8383, 0.6931], ["Sc", 0.6709, 0.1558, 0.8817], ["O", 0.0802, 0.1623, 0.8673], ["O", 0.6644, 0.3442, 0.964], ["O", 0.0512, 0.8237, 0.7624], ["O", 0.6664, 0.8479, 0.6396], ["Sn", 0.9761, 0.8455, 0.724], ["O", 0.3575, 0.341, 0.9097], ["O", 0.5122, 0.1912, 0.9124], ["O", 0.3553, 0.8485, 0.9144], ["Sc", 0.865, 0.0235, 0.8881], ["O", 0.9823, 0.4905, 0.6393], ["O", 0.8355, 0.6563, 0.6393], ["Sn", 0.1408, 0.0111, 0.866], ["O", 0.9398, 0.8834, 0.8902], ["O", 0.0281, 0.003, 0.9628], ["O", 0.6542, 0.969, 0.9027], ["O", 0.2739, 0.6539, 0.8667], ["O", 0.8364, 0.8234, 0.6878], ["Sn", 0.1433, 0.1924, 0.7205], ["Sn", 0.495, 0.3164, 0.6682], ["O", 0.8587, 0.1059, 0.7923], ["Sn", 0.752, 0.2146, 0.7778], ["Sn", 0.5642, 0.6355, 0.8221], ["Sc", 0.6673, 0.169, 0.7117], ["O", 0.6616, 0.3509, 0.6401], ["O", 0.2337, 0.6621, 0.8043], ["Sc", 0.1727, 0.1835, 0.9344], ["O", 0.0168, 0.5026, 0.9639], ["O", 0.178, 0.8428, 0.9614], ["O", 0.6812, 0.9952, 0.6888], ["O", 0.9435, 0.6562, 0.8188], ["O", 0.9966, 0.1761, 0.6887], ["Sn", 0.4754, 0.8205, 0.8744], ["O", 0.6542, 0.4906, 0.6905], ["O", 0.3305, 0.3355, 0.6901], ["O", 0.6128, 0.8046, 0.8473], ["O", 0.3405, 0.6832, 0.9636], ["Sc", 0.2856, 0.9803, 0.6728], ["O", 0.1869, 0.866, 0.8495], ["O", 0.7554, 0.7938, 0.7977], ["O", 0.477, 0.477, 0.6402], ["O", 0.344, 0.1742, 0.9629], ["O", 0.1581, 0.4944, 0.6871], ["Sc", 0.7708, 0.9356, 0.7635], ["Sc", 0.5305, 0.8302, 0.9384], ["O", 0.3528, 0.6651, 0.6397], ["Sn", 0.4049, 0.0455, 0.8208], ["O", 0.8239, 0.3134, 0.9117], ["Sc", 0.1705, 0.6584, 0.7138], ["Sn", 0.1304, 0.6629, 0.8387], ["O", 0.1575, 0.0179, 0.704], ["O", 0.9867, 0.1569, 0.9195], ["O", 0.6768, 0.8383, 0.9645], ["O", 0.48, 0.6633, 0.6909], ["Sn", 0.3617, 0.0181, 0.9345], ["O", 0.907, 0.389, 0.7991], ["Sn", 0.9742, 0.3192, 0.9391], ["Sc", 0.4948, 0.8527, 0.6692], ["O", 0.1515, 0.321, 0.9644], ["Sn", 0.8416, 0.9912, 0.6663], ["O", 0.1382, 0.4722, 0.9148], ["Sc", 0.9827, 0.8281, 0.9322], ["Sc", 0.8543, 0.5411, 0.6711], ["O", 0.4969, 0.4945, 0.9638], ["Sn", 0.651, 0.6618, 0.7052], ["Sn", 0.9846, 0.3346, 0.6662], ["O", 0.6382, 0.4982, 0.8302], ["O", 0.424, 0.4933, 0.8547], ["O", 0.4834, 0.1529, 0.691], ["O", 0.9542, 0.5029, 0.8585], ["O", 0.0408, 0.0028, 0.823], ["O", 0.9919, 0.6826, 0.7031], ["O", 0.3398, 0.1625, 0.6403], ["O", 0.4499, 0.5851, 0.786], ["O", 0.1688, 0.8471, 0.6402], ["Sn", 0.9922, 0.1775, 0.8276], ["O", 0.5007, 0.0056, 0.8577], ["O", 0.498, 0.9949, 0.9636], ["Sn", 0.2348, 0.4954, 0.782], ["O", 0.8306, 0.1429, 0.8568], ["O", 0.8505, 0.6876, 0.9627], ["O", 0.2048, 0.3208, 0.7533], ["O", 0.665, 0.5024, 0.9041], ["Sn", 0.7852, 0.4346, 0.8248], ["Sn", 0.3254, 0.4958, 0.6668], ["O", 0.8268, 0.1742, 0.9657], ["O", 0.9601, 0.0184, 0.7401], ["O", 0.8471, 0.164, 0.6389], ["O", 0.1595, 0.3499, 0.6388], ["O", 0.0102, 0.6683, 0.9133], ["O", 0.6654, 0.0348, 0.75], ["O", 0.6218, 0.2281, 0.8084], ["O", 0.1565, 0.3613, 0.8162], ["O", 0.8297, 0.3444, 0.6873], ["O", 0.2029, 0.584, 0.7472], ["Sc", 0.1816, 0.6603, 0.9327], ["O", 0.753, 0.7391, 0.7416], ["Sn", 0.5345, 0.3718, 0.9361], ["Sn", 0.9541, 0.8225, 0.7992], ["Sn", 0.8447, 0.4941, 0.8952], ["O", 0.7257, 0.3068, 0.7429], ["O", 0.686, 0.3386, 0.8643], ["O", 0.4778, 0.9845, 0.6398], ["O", 0.1908, 0.016, 0.9132], ["Sc", 0.4971, 0.3617, 0.867], ["Sc", 0.308, 0.4952, 0.889], ["O", 0.9939, 0.0033, 0.6392], ["O", 0.3491, 0.163, 0.8517], ["O", 0.464, 0.6767, 0.9068]]}, "structure_after_r2scan": {"lattice_angstrom": [[9.228, 5.328, 0.0], [-9.228, 5.328, 0.0], [0.0, 0.0, 45.403]], "sites_fractional": [["Si", 0.9968, 0.5026, 0.6028], ["Si", 0.1642, 0.8369, 0.6047], ["Si", 0.9978, 0.0011, 0.6038], ["Si", 0.164, 0.336, 0.6025], ["Si", 0.3342, 0.669, 0.6035], ["Si", 0.3319, 0.1668, 0.6036], ["Si", 0.4966, 0.4993, 0.6032], ["Si", 0.6649, 0.8368, 0.6036], ["Si", 0.4937, 0.0002, 0.6043], ["Si", 0.6658, 0.3386, 0.6042], ["Si", 0.8327, 0.6694, 0.6038], ["Si", 0.8325, 0.1679, 0.6026], ["C", 0.1663, 0.6688, 0.5908], ["C", 0.3308, 0.0016, 0.5895], ["C", 0.1658, 0.1691, 0.5904], ["C", 0.3319, 0.5014, 0.5896], ["C", 0.4985, 0.8358, 0.5898], ["C", 0.4982, 0.3344, 0.5899], ["C", 0.6634, 0.6678, 0.5907], ["C", 0.8316, 0.0014, 0.5894], ["C", 0.6644, 0.1686, 0.5913], ["C", 0.8315, 0.502, 0.5893], ["C", 0.9985, 0.8355, 0.5898], ["C", 0.9978, 0.3354, 0.5894], ["Si", 0.1667, 0.6674, 0.5486], ["Si", 0.3327, 0.0001, 0.5483], ["Si", 0.1666, 0.1667, 0.5484], ["Si", 0.3332, 0.5002, 0.548], ["Si", 0.4996, 0.8338, 0.5483], ["Si", 0.4998, 0.3333, 0.5482], ["Si", 0.666, 0.6668, 0.5485], ["Si", 0.8329, 0.9998, 0.5481], ["Si", 0.666, 0.1669, 0.5487], ["Si", 0.8329, 0.5002, 0.5481], ["Si", 0.9999, 0.8337, 0.5484], ["Si", 0.9995, 0.3336, 0.5479], ["C", 0.1667, 0.5, 0.5344], ["C", 0.3333, 0.8333, 0.5344], ["C", 0.1667, 1.0, 0.5344], ["C", 0.3333, 0.3333, 0.5344], ["C", 0.5, 0.6667, 0.5344], ["C", 0.5, 0.1667, 0.5344], ["C", 0.6667, 0.5, 0.5344], ["C", 0.8333, 0.8333, 0.5344], ["C", 0.6667, 1.0, 0.5344], ["C", 0.8333, 0.3333, 0.5344], ["C", 0.0, 0.6667, 0.5344], ["C", 0.0, 0.1667, 0.5344], ["Si", 0.1667, 0.5, 0.4927], ["Si", 0.3333, 0.8333, 0.4927], ["Si", 0.1667, 1.0, 0.4927], ["Si", 0.3333, 0.3333, 0.4927], ["Si", 0.5, 0.6667, 0.4927], ["Si", 0.5, 0.1667, 0.4927], ["Si", 0.6667, 0.5, 0.4927], ["Si", 0.8333, 0.8333, 0.4927], ["Si", 0.6667, 1.0, 0.4927], ["Si", 0.8333, 0.3333, 0.4927], ["Si", 0.0, 0.6667, 0.4927], ["Si", 0.0, 0.1667, 0.4927], ["C", 0.1667, 0.6667, 0.4788], ["C", 0.3333, 0.0, 0.4788], ["C", 0.1667, 0.1667, 0.4788], ["C", 0.3333, 0.5, 0.4788], ["C", 0.5, 0.8333, 0.4788], ["C", 0.5, 0.3333, 0.4788], ["C", 0.6667, 0.6667, 0.4788], ["C", 0.8333, 0.0, 0.4788], ["C", 0.6667, 0.1667, 0.4788], ["C", 0.8333, 0.5, 0.4788], ["C", 0.0, 0.8333, 0.4788], ["C", 0.0, 0.3333, 0.4788], ["Si", 0.1667, 0.6667, 0.4372], ["Si", 0.3333, 0.0, 0.4372], ["Si", 0.1667, 0.1667, 0.4372], ["Si", 0.3333, 0.5, 0.4372], ["Si", 0.5, 0.8333, 0.4372], ["Si", 0.5, 0.3333, 0.4372], ["Si", 0.6667, 0.6667, 0.4372], ["Si", 0.8333, 0.0, 0.4372], ["Si", 0.6667, 0.1667, 0.4372], ["Si", 0.8333, 0.5, 0.4372], ["Si", 0.0, 0.8333, 0.4372], ["Si", 0.0, 0.3333, 0.4372], ["C", 1.0, 0.5, 0.4235], ["C", 0.1667, 0.8333, 0.4235], ["C", 0.0, 0.0, 0.4235], ["C", 0.1667, 0.3333, 0.4235], ["C", 0.3333, 0.6667, 0.4235], ["C", 0.3333, 0.1667, 0.4235], ["C", 0.5, 0.5, 0.4235], ["C", 0.6667, 0.8333, 0.4235], ["C", 0.5, 1.0, 0.4235], ["C", 0.6667, 0.3333, 0.4235], ["C", 0.8333, 0.6667, 0.4235], ["C", 0.8333, 0.1667, 0.4235], ["Si", 1.0, 0.5, 0.3818], ["Si", 0.1667, 0.8333, 0.3818], ["Si", 0.0, 0.0, 0.3818], ["Si", 0.1667, 0.3333, 0.3818], ["Si", 0.3333, 0.6667, 0.3818], ["Si", 0.3333, 0.1667, 0.3818], ["Si", 0.5, 0.5, 0.3818], ["Si", 0.6667, 0.8333, 0.3818], ["Si", 0.5, 1.0, 0.3818], ["Si", 0.6667, 0.3333, 0.3818], ["Si", 0.8333, 0.6667, 0.3818], ["Si", 0.8333, 0.1667, 0.3818], ["C", 0.1667, 0.6667, 0.3679], ["C", 0.3333, 0.0, 0.3679], ["C", 0.1667, 0.1667, 0.3679], ["C", 0.3333, 0.5, 0.3679], ["C", 0.5, 0.8333, 0.3679], ["C", 0.5, 0.3333, 0.3679], ["C", 0.6667, 0.6667, 0.3679], ["C", 0.8333, 0.0, 0.3679], ["C", 0.6667, 0.1667, 0.3679], ["C", 0.8333, 0.5, 0.3679], ["C", 0.0, 0.8333, 0.3679], ["C", 0.0, 0.3333, 0.3679], ["H", 0.1667, 0.6667, 0.3443], ["H", 0.3333, 0.0, 0.3443], ["H", 0.1667, 0.1667, 0.3443], ["H", 0.3333, 0.5, 0.3443], ["H", 0.5, 0.8333, 0.3443], ["H", 0.5, 0.3333, 0.3443], ["H", 0.6667, 0.6667, 0.3443], ["H", 0.8333, 0.0, 0.3443], ["H", 0.6667, 0.1667, 0.3443], ["H", 0.8333, 0.5, 0.3443], ["H", 0.0, 0.8333, 0.3443], ["H", 0.0, 0.3333, 0.3443], ["Si", 0.0015, 0.4983, 0.0004], ["Si", 0.1677, 0.8329, 0.9995], ["Si", 0.0037, 0.9987, 0.9994], ["Si", 0.1661, 0.3312, 0.0006], ["Si", 0.3355, 0.667, 0.0003], ["Si", 0.337, 0.1675, 0.0009], ["Si", 0.5013, 0.4992, 0.9997], ["Si", 0.6721, 0.8326, 0.0006], ["Si", 0.5024, 0.9991, 0.0002], ["Si", 0.6686, 0.3341, 0.9998], ["Si", 0.8354, 0.6669, 0.9987], ["Si", 0.833, 0.1644, 0.0008], ["C", 0.1679, 0.6672, 0.0134], ["C", 0.3346, 0.9992, 0.0131], ["C", 0.1696, 0.1661, 0.0136], ["C", 0.3338, 0.4992, 0.0133], ["C", 0.5031, 0.8334, 0.0139], ["C", 0.5015, 0.333, 0.014], ["C", 0.6683, 0.6644, 0.0137], ["C", 0.8379, 0.0, 0.0138], ["C", 0.6667, 0.1662, 0.0137], ["C", 0.8355, 0.5002, 0.0132], ["C", 0.0023, 0.8326, 0.0135], ["C", 0.0006, 0.3322, 0.0143], ["Si", 0.1665, 0.6669, 0.0553], ["Si", 0.3333, 0.9998, 0.0553], ["Si", 0.167, 0.1664, 0.0554], ["Si", 0.3334, 0.4999, 0.0552], ["Si", 0.5007, 0.8334, 0.0554], ["Si", 0.5003, 0.3334, 0.0555], ["Si", 0.6671, 0.666, 0.0552], ["Si", 0.8344, 0.9998, 0.0553], ["Si", 0.6664, 0.1665, 0.0553], ["Si", 0.8336, 0.5002, 0.055], ["Si", 0.0002, 0.833, 0.0552], ["Si", 1.0, 0.3332, 0.0556], ["C", 0.1667, 0.5, 0.0692], ["C", 0.3333, 0.8333, 0.0692], ["C", 0.1667, 1.0, 0.0692], ["C", 0.3333, 0.3333, 0.0692], ["C", 0.5, 0.6667, 0.0692], ["C", 0.5, 0.1667, 0.0692], ["C", 0.6667, 0.5, 0.0692], ["C", 0.8333, 0.8333, 0.0692], ["C", 0.6667, 1.0, 0.0692], ["C", 0.8333, 0.3333, 0.0692], ["C", 0.0, 0.6667, 0.0692], ["C", 0.0, 0.1667, 0.0692], ["Si", 0.1667, 0.5, 0.1109], ["Si", 0.3333, 0.8333, 0.1109], ["Si", 0.1667, 1.0, 0.1109], ["Si", 0.3333, 0.3333, 0.1109], ["Si", 0.5, 0.6667, 0.1109], ["Si", 0.5, 0.1667, 0.1109], ["Si", 0.6667, 0.5, 0.1109], ["Si", 0.8333, 0.8333, 0.1109], ["Si", 0.6667, 1.0, 0.1109], ["Si", 0.8333, 0.3333, 0.1109], ["Si", 0.0, 0.6667, 0.1109], ["Si", 0.0, 0.1667, 0.1109], ["C", 0.1667, 0.6667, 0.1248], ["C", 0.3333, 0.0, 0.1248], ["C", 0.1667, 0.1667, 0.1248], ["C", 0.3333, 0.5, 0.1248], ["C", 0.5, 0.8333, 0.1248], ["C", 0.5, 0.3333, 0.1248], ["C", 0.6667, 0.6667, 0.1248], ["C", 0.8333, 0.0, 0.1248], ["C", 0.6667, 0.1667, 0.1248], ["C", 0.8333, 0.5, 0.1248], ["C", 0.0, 0.8333, 0.1248], ["C", 0.0, 0.3333, 0.1248], ["Si", 0.1667, 0.6667, 0.1664], ["Si", 0.3333, 0.0, 0.1664], ["Si", 0.1667, 0.1667, 0.1664], ["Si", 0.3333, 0.5, 0.1664], ["Si", 0.5, 0.8333, 0.1664], ["Si", 0.5, 0.3333, 0.1664], ["Si", 0.6667, 0.6667, 0.1664], ["Si", 0.8333, 0.0, 0.1664], ["Si", 0.6667, 0.1667, 0.1664], ["Si", 0.8333, 0.5, 0.1664], ["Si", 0.0, 0.8333, 0.1664], ["Si", 0.0, 0.3333, 0.1664], ["C", 1.0, 0.5, 0.1801], ["C", 0.1667, 0.8333, 0.1801], ["C", 0.0, 0.0, 0.1801], ["C", 0.1667, 0.3333, 0.1801], ["C", 0.3333, 0.6667, 0.1801], ["C", 0.3333, 0.1667, 0.1801], ["C", 0.5, 0.5, 0.1801], ["C", 0.6667, 0.8333, 0.1801], ["C", 0.5, 1.0, 0.1801], ["C", 0.6667, 0.3333, 0.1801], ["C", 0.8333, 0.6667, 0.1801], ["C", 0.8333, 0.1667, 0.1801], ["Si", 1.0, 0.5, 0.2218], ["Si", 0.1667, 0.8333, 0.2218], ["Si", 0.0, 0.0, 0.2218], ["Si", 0.1667, 0.3333, 0.2218], ["Si", 0.3333, 0.6667, 0.2218], ["Si", 0.3333, 0.1667, 0.2218], ["Si", 0.5, 0.5, 0.2218], ["Si", 0.6667, 0.8333, 0.2218], ["Si", 0.5, 1.0, 0.2218], ["Si", 0.6667, 0.3333, 0.2218], ["Si", 0.8333, 0.6667, 0.2218], ["Si", 0.8333, 0.1667, 0.2218], ["C", 0.1667, 0.6667, 0.2357], ["C", 0.3333, 0.0, 0.2357], ["C", 0.1667, 0.1667, 0.2357], ["C", 0.3333, 0.5, 0.2357], ["C", 0.5, 0.8333, 0.2357], ["C", 0.5, 0.3333, 0.2357], ["C", 0.6667, 0.6667, 0.2357], ["C", 0.8333, 0.0, 0.2357], ["C", 0.6667, 0.1667, 0.2357], ["C", 0.8333, 0.5, 0.2357], ["C", 0.0, 0.8333, 0.2357], ["C", 0.0, 0.3333, 0.2357], ["H", 0.1667, 0.6667, 0.2593], ["H", 0.3333, 0.0, 0.2593], ["H", 0.1667, 0.1667, 0.2593], ["H", 0.3333, 0.5, 0.2593], ["H", 0.5, 0.8333, 0.2593], ["H", 0.5, 0.3333, 0.2593], ["H", 0.6667, 0.6667, 0.2593], ["H", 0.8333, 0.0, 0.2593], ["H", 0.6667, 0.1667, 0.2593], ["H", 0.8333, 0.5, 0.2593], ["H", 0.0, 0.8333, 0.2593], ["H", 0.0, 0.3333, 0.2593], ["O", 0.3311, 0.843, 0.6926], ["Sc", 0.6545, 0.1461, 0.8876], ["O", 0.0429, 0.1346, 0.8573], ["O", 0.665, 0.339, 0.964], ["O", 0.0564, 0.8112, 0.7588], ["O", 0.6661, 0.8523, 0.6399], ["Sn", 0.9839, 0.8531, 0.7215], ["O", 0.3539, 0.3259, 0.9099], ["O", 0.5022, 0.1787, 0.9131], ["O", 0.3517, 0.837, 0.9147], ["Sc", 0.8578, 0.0196, 0.8869], ["O", 0.9836, 0.4946, 0.6392], ["O", 0.8326, 0.6646, 0.6391], ["Sn", 0.108, 0.9829, 0.8633], ["O", 0.9304, 0.8743, 0.8896], ["O", 0.0236, 0.998, 0.9632], ["O", 0.6508, 0.956, 0.9039], ["O", 0.2733, 0.632, 0.8676], ["O", 0.8365, 0.836, 0.6883], ["Sn", 0.1438, 0.1985, 0.7203], ["Sn", 0.4936, 0.3239, 0.6669], ["O", 0.8402, 0.0742, 0.7955], ["Sn", 0.6757, 0.1202, 0.7798], ["Sn", 0.5628, 0.621, 0.8237], ["Sc", 0.6702, 0.1795, 0.7061], ["O", 0.6646, 0.3562, 0.6404], ["O", 0.2849, 0.6991, 0.8059], ["Sc", 0.1677, 0.1692, 0.9358], ["O", 0.0146, 0.4959, 0.964], ["O", 0.1727, 0.836, 0.9617], ["O", 0.6813, 0.0042, 0.6888], ["O", 0.9559, 0.6022, 0.8098], ["O", 0.994, 0.1819, 0.6898], ["Sn", 0.475, 0.7999, 0.877], ["O", 0.6555, 0.4936, 0.6903], ["O", 0.3298, 0.3419, 0.691], ["O", 0.6114, 0.7909, 0.8484], ["O", 0.3373, 0.6766, 0.9642], ["Sc", 0.2901, 0.9855, 0.6705], ["O", 0.1846, 0.8322, 0.8478], ["O", 0.7584, 0.7547, 0.7992], ["O", 0.4772, 0.4812, 0.6404], ["O", 0.3427, 0.1677, 0.9629], ["O", 0.1609, 0.4991, 0.6879], ["Sc", 0.777, 0.9049, 0.7659], ["Sc", 0.5271, 0.8219, 0.9408], ["O", 0.3536, 0.6691, 0.6399], ["Sn", 0.3686, 0.9916, 0.8306], ["O", 0.8203, 0.3081, 0.9137], ["Sc", 0.1702, 0.6677, 0.7123], ["Sn", 0.1356, 0.6173, 0.8363], ["O", 0.1647, 0.028, 0.7037], ["O", 0.9973, 0.1603, 0.916], ["O", 0.677, 0.8338, 0.9651], ["O", 0.4813, 0.667, 0.6916], ["Sn", 0.3505, 0.0034, 0.9354], ["O", 0.8134, 0.2862, 0.8077], ["Sn", 0.9774, 0.3117, 0.9399], ["Sc", 0.4948, 0.8543, 0.6682], ["O", 0.1509, 0.3135, 0.9643], ["Sn", 0.8418, 0.9997, 0.6651], ["O", 0.1353, 0.4673, 0.915], ["Sc", 0.9796, 0.8231, 0.9345], ["Sc", 0.8542, 0.5458, 0.6684], ["O", 0.4946, 0.4901, 0.9638], ["Sn", 0.6552, 0.667, 0.7039], ["Sn", 0.9894, 0.3419, 0.6657], ["O", 0.6378, 0.4862, 0.8323], ["O", 0.42, 0.4734, 0.8561], ["O", 0.4857, 0.1638, 0.6901], ["O", 0.9435, 0.5029, 0.8603], ["O", 0.0523, 0.9489, 0.8205], ["O", 0.9949, 0.6898, 0.7004], ["O", 0.3393, 0.1668, 0.6401], ["O", 0.4456, 0.5541, 0.7882], ["O", 0.1674, 0.8472, 0.6401], ["Sn", 0.9495, 0.2098, 0.8275], ["O", 0.4948, 0.9819, 0.8605], ["O", 0.4934, 0.9885, 0.9635], ["Sn", 0.2478, 0.5126, 0.7795], ["O", 0.8144, 0.1518, 0.8616], ["O", 0.8479, 0.68, 0.963], ["O", 0.1946, 0.3254, 0.7548], ["O", 0.6572, 0.4817, 0.9039], ["Sn", 0.7824, 0.4267, 0.8286], ["Sn", 0.3266, 0.501, 0.6664], ["O", 0.8292, 0.1646, 0.9652], ["O", 0.9683, 0.0193, 0.7413], ["O", 0.8478, 0.1708, 0.6394], ["O", 0.1605, 0.3541, 0.6392], ["O", 0.0105, 0.6676, 0.9139], ["O", 0.6225, 0.9428, 0.7573], ["O", 0.5009, 0.1049, 0.8003], ["O", 0.111, 0.4139, 0.8177], ["O", 0.8391, 0.3567, 0.6884], ["O", 0.1969, 0.6004, 0.7485], ["Sc", 0.1785, 0.6527, 0.9347], ["O", 0.7619, 0.7279, 0.7407], ["Sn", 0.5278, 0.3603, 0.9382], ["Sn", 0.9565, 0.7791, 0.796], ["Sn", 0.8461, 0.4914, 0.8992], ["O", 0.6975, 0.2406, 0.7466], ["O", 0.6588, 0.3027, 0.8625], ["O", 0.476, 0.9888, 0.6402], ["O", 0.1823, 0.0029, 0.913], ["Sc", 0.4858, 0.3374, 0.8694], ["Sc", 0.3082, 0.4811, 0.8918], ["O", 0.9952, 0.0085, 0.6394], ["O", 0.3232, 0.1281, 0.8529], ["O", 0.4641, 0.6622, 0.909]]}, "definitions": "The barrier for holes is the channel's valence edge less the insulator's, and that for electrons is the insulator's conduction edge less the channel's. By our own rule, the glass's valence edge passes over one filled level for every 20 anions, which in oxides usually puts it 0.2 to 0.7 eV under the highest, and with nitrogen can put it further. Its conduction edge passes over up to as many empty levels that are spread over fewer than ten atoms.", "run_times": ["r²SCAN and HSE06 on the channel's crystal (8 atoms): 8 s on 16 vCPUs (Intel Xeon).", "melt, quench and vibrations of the glass with PET-MAD, 6 runs (112 atoms): 2,767 to 2,899 s each on 4 vCPUs (AMD EPYC).", "r²SCAN relaxation of the glass in the DFT code, 6 runs (112 atoms): 122 to 1,559 s each on 16 vCPUs (AMD EPYC, Intel Xeon).", "levels of the glass in the DFT code, once with HSE06 and twice with dielectric-dependent PBE0, 6 runs (112 atoms): 342 to 696 s each on 16 vCPUs (AMD EPYC, Intel Xeon).", "melt and quench of the insulator on the channel with PET-MAD, 10 runs (278 atoms): 900 to 1,630 s each on 16 vCPUs (AMD EPYC, Intel Xeon).", "r²SCAN relaxation of the stack in the DFT code, 10 runs (374 atoms): 197 to 1,348 s each on 16 vCPUs (Intel Xeon)."]}